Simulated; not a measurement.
{"formula": "RbOH·H2O", "space_group": "Cmc2_1", "property": "point defect", "of": {"defect": "interstitial H"}, "method": {"name": "r²SCAN supercell at one k-point, searched from several starting structures in PBEsol, corrected for its size, and set against HSE06's band edges", "program": "VASP 6.6.1, with our DFT code for the band edges and the permittivity, and pydefect 0.10.1 for the correction", "known_error": "Hydrogen's levels were 0.07 eV from measured ones on average in eight semiconductors, though in wide gaps it came out deep where a shallow state is also seen; formation energies were 0.5 eV off for Schottky and Frenkel pairs, nearly all in halides, and a like calculation of neutral oxygen vacancies was 0.8 eV off."}, "notes": ["Charges from +1 to −1 were calculated, in a supercell of 72 atoms whose images lie 10.3 Å apart. There, at one mean-value k-point, away from Γ, VASP relaxed twelve defect structures with PBEsol, and then, with r²SCAN, the best at each charge that the defect held. A relaxation stops, often at its first step in the second functional, once it is predicted to gain under 4 meV more in the first or 8 meV in the second, and that gain is counted. One that runs out of steps may have up to 50 meV left. The size correction (after Kumagai and Oba) uses a static permittivity of 5.1 to 8.0 by axis.", "Only its likeliest places were calculated, so a lower one may have been missed. Only the nearest neighbours are listed, so longer bonds may be left out. HSE06 often makes so wide a gap too narrow, by a few tenths of an eV or, in the widest, by over 2 eV, so levels may lie further from one edge or both than is given, and one just inside the true gap may be missed. The edges' error also passes into the formation energies of charged states, and of those with a shallow or localised carrier.", "The remaining notes are on the crystal's structure and ground state.", "The gap in r²SCAN is typically 20 to 30% too narrow, by our tests."], "caution": "Some of these results are doubtful; see the notes after them.", "structure": {"cell": {"a": 4.225, "b": 10.909, "c": 5.973}, "sites": [["Rb", "4a", 0, 0.1526, 0], ["O", "4a", 0, 0.1592, 0.4905], ["O", "4a", 0, 0.4666, 0.1015], ["H", "4a", 0, 0.4892, 0.2582], ["H", "8b", 0.1914, 0.1088, 0.5355]], "relaxed_in": "r²SCAN", "starting_structure": "a calculated one from the Materials Project"}, "values": {"host_band_gap_eV": 6.14, "stable_charges": [1, -1], "transition_levels": [{"charges": "+1/-1", "above_valence_band_eV": 4.09, "below_conduction_band_eV": 2.05}], "formation_energy_with_fermi_level_at_valence_band_top_eV": {"+1": -2.59, "-1": 5.59}, "formation_energy_with_fermi_level_in_mid_gap_eV": 0.48, "growth_for_these_energies": {"favours_the_defect": "most", "chemical_potentials_from_elements_at_0_K_eV": {"H": -0.71}, "in_equilibrium_with": ["H₂ gas at 1000 K and 1 bar"]}, "opposite_growth": {"chemical_potentials_from_elements_at_0_K_eV": {"H": -1.21}, "in_equilibrium_with": ["O₂ gas at 1000 K and 1 bar", "solid RbOH from the Materials Project"], "adds_to_formation_energy_eV": 0.5}}, "ground_state": {"method": "r²SCAN", "program": "our DFT code", "energy_above_hull_meV_per_atom": 0, "magnetic_order": "none"}, "notes_on_the_results": {"notes": ["Aligned by the mean electrostatic potential, HSE06's valence-band top lies 0.79 eV below r²SCAN's, and its conduction-band bottom 0.28 eV above r²SCAN's, whose gap is 5.07 eV with the supercell's settings. Unless it is said below, a deep level stays put while those edges move, so its depth changes by that edge's shift.", "The level (+1/−1) takes more than one electron at once (negative U), and there the charge 0 lies 0.43 eV higher with its electron self-trapped (and its self-interaction taken out).", "At a charge of +1, it has 1 O at 0.96 Å, and 2 H atoms have moved 0.8 Å away from it. At a charge of −1, it has 1 H at 0.77 Å, and one O atom has moved 1.6 Å away from it.", "The following capture's numbers are only for information, and aren't settled, since one of its two states is never stable. At a charge of 0 the defect can capture a hole from the valence-band top, which frees 4.52 eV. The atoms then move, by 5.2 amu^½ Å in mass-weighted distance, and give 3.92 eV to phonons, so the emission peaks at 0.60 eV. Of that relaxation, 0.61 eV is the correction for the cell's size, mostly for the ions' polarisation beyond it. The motion and its forces are only those within the cell. By the forces that set off that motion, the phonons' mean energy is 144 meV, and so the Huang–Rhys factor is 27. That makes the band 1.77 eV wide at half its height in the cold, and 1.78 eV at 300 K. The two states' parabolas cross 0.02 eV up, which is the classical barrier to capture without light. Any error in HSE06's gap passes into these energies. This capture is at the level (+1/0), 4.52 eV above the valence-band top and 1.62 eV below the conduction-band bottom. That isn't among the levels above, since the state at a charge of 0 misses being stable by 0.43 eV where it comes nearest. In that state the electron traps itself. 41% of its orbital is on one O, with 28% on one H and 11% on another O nearby. The first O's bond to H, of 0.96 Å, lengthens by 0.50 Å, and its 5 bonds to Rb, of 2.87 to 3.45 Å, change by between −0.29 and +0.13 Å. The O moves 0.31 Å relative to those neighbours. A bond breaks between one H and one O, which part from 1.04 to 1.75 Å.", "With the Fermi level at the valence-band top, the formation energy is 1.93 eV at a charge of 0. By these runs that charge is never stable.", "H₂ and O₂ are taken as no richer than at 1000 K and 1 bar, and all else is at 0 K. Steam and hydrogen's other gaseous compounds are counted only as solids at 0 K, so in a crystal that hydrogen reduces easily the true formation energy is higher. With the Fermi level less than 2.59 eV above the valence-band top, or less than 0.55 eV below the conduction-band bottom, its energy is below zero, so it would form until it had pushed the Fermi level back.", "Another form of this crystal is 1 meV per atom lower, so this one may be unstable to a distortion that this supercell can't hold."]}, "run_times": {"this_property": ["Our DFT code, r²SCAN single point (12 atoms, 80 k-points): 7 s on 4 vCPUs (Intel Xeon).", "Our DFT code, HSE06 single point with band energies (12 atoms, 48 k-points, bands at 1 k-point): 20 s on 16 vCPUs (Intel Xeon).", "Our DFT code, r²SCAN single point with band energies (12 atoms, 144 k-points, bands at 4 k-points): 13 s on 4 vCPUs (Intel Xeon).", "Our DFT code, r²SCAN DFPT Γ-point phonons, permittivity and Born charges with their ground state (12 atoms, 80 k-points, further k-points of its own for the field's response): 17 s on 16 vCPUs (AMD EPYC).", "pydefect, finite-size charge corrections, 20 runs: 2 to 4 s each on 4 vCPUs (AMD EPYC), summing to 52 s.", "Its runs, timed or not, include those on the perfect crystal, and any on an element, but not those behind its hull of competing phases."]}}